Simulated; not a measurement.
{"formula": "VAuGa", "space_group": "P2_1/m", "property": "relaxed structure and formation energy", "method": {"name": "r²SCAN", "program": "our DFT code", "known_error": "On magnetic metals in our tests, it missed measured formation enthalpies by 0.08 eV per atom and volumes by 2% on average. Its competing phases and elements may have used any of our builds. Put on one zero, their energies agreed within 0.13 meV per atom in nine of ten, but about one magnetic run in fifty ended in another state."}, "notes": ["A learned potential took the relaxation's first steps, and DFT finished it. No distortion of lower symmetry was looked for, except any that an order of spins or orbitals brings, so the crystal may be unstable against one.", "The values with spin–orbit coupling rest on a further run, with no atom moved and the spins started along c. All the others leave it out. In our tests on six compounds, our DFT code and VASP differed by 0.01 eV per atom on average in the coupling's effect on the formation energy.", "The hull is built from a list of measured and predicted phases of these elements, in the same method. Most of those were relaxed by a learned potential and then loosely by DFT, which in a few left the potential's cell as it was.", "In our tests the cohesive energies of 22 transition metals missed by 0.4 eV per atom on average, and a compound carries its elements' errors in proportion.", "The states at the Fermi level are averaged over about 0.1 eV.", "The formation energy is relative to bcc V, fcc Au and α-Ga.", "Our list of phases has no other structure of this formula, so none was compared.", "r²SCAN's large moments on V made several metals' volumes over 5% too large in our tests."], "caution": "Some of these results are doubtful; see the notes after them.", "structure": {"cell": {"a": 2.88, "b": 4.363, "c": 7.514, "beta": 96.64}, "sites": [["V", "2e", 0.1222, 0.25, 0.0912], ["Au", "2e", 0.7137, 0.25, 0.4124], ["Ga", "2e", 0.4022, 0.25, 0.7841]], "relaxed_in": "r²SCAN", "before_relaxation": {"source": "a calculated one from the Alexandria database", "space_group": "P2_1/m", "cell": {"a": 2.858, "b": 4.326, "c": 7.665, "beta": 97.16}, "sites": [["V", "2e", 0.1185, 0.25, 0.087], ["Au", "2e", 0.7174, 0.25, 0.4084], ["Ga", "2e", 0.401, 0.25, 0.787]]}}, "values": {"formation_energy_eV_per_atom": -0.235, "energy_above_hull_meV_per_atom": 3, "cohesive_energy_eV_per_atom": 3.88, "band_gap_eV": 0.0, "states_at_fermi_level_per_eV_per_atom": 0.38, "unenhanced_sommerfeld_coefficient_mJ_per_K2_per_mol_of_atoms": 0.9, "density_g_per_cm3": 11.25, "volume_Å3_per_atom": 15.63, "magnetic_order": "antiferromagnetic", "kind_of_order_is_decided_in_this_method": true, "net_moment_μB_per_formula_unit": 0.0, "formation_energy_with_spin_orbit_eV_per_atom": -0.246, "band_gap_with_spin_orbit_eV": 0.0, "states_at_fermi_level_with_spin_orbit_per_eV_per_atom": 0.39, "dimensions_of_bonding": 3, "is_polar": false, "nearest_neighbours_Å": {"V–Ga": 2.53, "Au–Ga": 2.63}, "neighbours": {"V": "6 Ga at 2.53 to 2.92 Å, 4 V (2 at 2.63 and 2 at 2.88 Å) and 2 Au at 2.79 and 2.80 Å [anticuboctahedron]", "Au": "4 Ga (2 at 2.63, 1 at 3.03 and 1 at 3.23 Å), 2 V at 2.79 and 2.80 Å and 6 Au (2 at 2.88, 2 at 2.90 and 2 at 2.95 Å) [anticuboctahedron]", "Ga": "6 V at 2.53 to 2.92 Å, 4 Au (2 at 2.63, 1 at 3.03 and 1 at 3.23 Å) and 2 Ga at 2.88 Å [anticuboctahedron]"}, "lowest_mixture_of_other_formulas": [{"formula": "VGa", "space_group": "P4/mmm", "share_of_atoms": 0.444, "formation_energy_eV_per_atom": -0.301, "structure_is_by_analogy": true}, {"formula": "VAu2", "space_group": "Immm", "share_of_atoms": 0.333, "formation_energy_eV_per_atom": -0.168, "structure_is_from": "the Materials Project"}, {"formula": "AuGa", "space_group": "Pnma", "share_of_atoms": 0.222, "formation_energy_eV_per_atom": -0.219, "structure_is_from": "the Materials Project"}], "energy_above_that_mixture_meV_per_atom": 3}, "notes_on_the_results": {"notes": ["Only some starts reach its moments, and DFT often gives such a metal moments that the real one lacks, so this one's may not be real."]}, "run_times": {"relaxation_and_ground_state": ["The learned potential PET-OMat, first guess at the structure, which DFT may not use (6 atoms): 13 s on 4 vCPUs (AMD EPYC).", "Our DFT code, r²SCAN single point, 11 runs (6 atoms): from 8 s (96 k-points, spin-polarised) to 58 s (480 k-points, spin-polarised, light settings) on 4 vCPUs (AMD EPYC), summing to 3.9 min.", "Our DFT code, r²SCAN single point, 14 runs (12 atoms, spin-polarised): from 11 s to 38 s (both of those: 240 k-points, light settings) on 16 vCPUs, summing to 4.5 min.", "Our DFT code, r²SCAN relaxation, 4 runs: from 13 s (6 atoms, 400 k-points, 8 steps) to 32 s (12 atoms, 210 k-points, spin-polarised, 8 steps) on 16 vCPUs (AMD EPYC), summing to 73 s.", "Our DFT code, r²SCAN single point with band energies (12 atoms, 480 k-points, bands at 356 k-points, spin-polarised): 37 s on 16 vCPUs (AMD EPYC).", "Our DFT code, r²SCAN single point with density of states (12 atoms, 96 k-points, 768-point k-mesh for the density of states, spin-polarised): 26 s on 16 vCPUs (AMD EPYC).", "Our DFT code, r²SCAN+SOC single point with density of states (12 atoms, 96 k-points, 768-point k-mesh for the density of states): 55 s on 16 vCPUs (AMD EPYC).", "Together these used 2.3 vCPU-hours."]}}